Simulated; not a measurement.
{"formula": "Sc2Ga", "space_group": "P6_3/mmc", "property": "electric field gradients and quadrupole couplings", "method": {"name": "r²SCAN", "program": "dft", "known_error": "In our tests on 74 crystals, none a known magnet or with a U, 83 quadrupole couplings lay typically 10% from the measured ones, but small ones can be far off, and in four salts with nearly degenerate d orbitals Fe's Mössbauer splittings were mostly 1.6 to 3 times too large."}, "notes": ["The gradients are for atoms at rest. Vzz is the tensor's principal value of largest size. A coupling is the size of eQVzz/h, for the isotope's tabulated quadrupole moment Q (Stone, IAEA, INDC(NDS)-0833, 2021). A site's number counts its element's sites in the structure's order.", "The gradients are those of the magnetic state, whose order, uneven filling of the orbitals or slight distortion can give a site a gradient or an asymmetry that the structure's symmetry forbids. Where it makes a site's atoms differ, the largest is given. An NQR line leaves out the hyperfine field of that order, which would split it."], "caution": "Some of these results are doubtful; see the notes after them.", "structure": {"cell": {"a": 4.799, "c": 6.116}, "sites": [["Sc", "2a", 0, 0, 0], ["Sc", "2c", "1/3", "2/3", 0.25], ["Ga", "2d", "1/3", "2/3", 0.75]], "relaxed_in": "r²SCAN", "starting_structure": "a calculated one from the Open Quantum Materials Database"}, "values": {"sites": {"Sc1": {"Vzz_1e21_V_per_m2": -1.47, "asymmetry": 0.01, "isotope": "45Sc", "quadrupole_coupling_size_MHz": 7.81, "highest_NQR_line_MHz": 1.67}, "Sc2": {"Vzz_1e21_V_per_m2": 1.5, "asymmetry": 0.0, "isotope": "45Sc", "quadrupole_coupling_size_MHz": 7.98, "highest_NQR_line_MHz": 1.71}, "Ga": {"Vzz_1e21_V_per_m2": 2.44, "asymmetry": 0.01, "Vzz_axis": "along c (towards a neighbouring Sc)", "isotope": "69Ga", "quadrupole_coupling_size_MHz": 10.1, "highest_NQR_line_MHz": 5.05}}}, "ground_state": {"method": "r²SCAN", "program": "dft", "energy_above_hull_meV_per_atom": 0, "magnetic_order": "ferromagnetic", "kind_of_order_is_decided_in_this_method": false}, "notes_on_the_results": {"notes": ["By Löwdin's projections, Ga's p orbital along the axis of Vzz holds 0.95 electrons, and the two across it 1.02 each on average. These counts move charge from anions to cations, so they compare only between sites with like neighbours, and to about 0.03 electron. In our tests an imbalance of under 0.2 electron followed the gradient poorly.", "At Sc1 and Sc2, a coarser mesh of k-points may change the gradient by up to a quarter, or by 0.04 × 10²¹ V/m² where it is small.", "The remaining notes are on the crystal's structure and ground state.", "The crystal's relaxation began in space group Pnma with 12 atoms in the primitive cell, and ended within 0.03 Å of the higher symmetry of space group P6_3/mmc.", "The magnetic order is undecided, since the lowest states are too close to rank with confidence. DFT often gives a metal weak moments that the real one lacks, so this one's may not be real."]}, "run_times": {"this_property": ["r²SCAN single point with electric field gradients, 2 runs (12 atoms, spin-polarised): 28 s (360 k-points) and 50 s (768 k-points) on 16 vCPUs (AMD EPYC).", "r²SCAN single point (12 atoms, 360 k-points, spin-polarised): 47 s on 16 vCPUs (AMD EPYC).", "Together these used 33 vCPU-minutes."]}}